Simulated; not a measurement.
{"formula": "La2TaN3", "space_group": "C2/c", "property": "orbital make-up of the electronic states", "method": {"name": "r²SCAN, with Löwdin's projections of the states", "program": "our DFT code", "known_error": "In our tests on 61 crystals, our DFT code and VASP agreed within 0.05 eV on a centre and 1 point on a share nine times in ten, but another choice of orbitals often changes a share by 10 to 60% of itself, and typically moves a centre by 0.1 eV, or by 0.3 for an early metal's d and 0.7 for a metal's p."}, "notes": ["Our DFT code projects the states on free atoms' orbitals, made orthogonal by Löwdin's method, and our own script averages over energy, so counts and shares are approximate.", "A shell's centre is the mean energy of the middle 80% of its filled states, over all its element's atoms, and its marks are the means around their 10% and 90% points. Its count includes its share of the bonds, so a formally empty shell has one too.", "What a shell has below the lowest energy that is counted, as in the 2s bands of N, O and F, is left out, so its count can be short.", "Energies are from the Fermi level, and states are counted down to −12 eV. A shell may have gaps between its marks, so its centre is a mean and needn't be a level. Weight in a distant band can pull a mark far out, and the centre too.", "Densities of states are of both spins, and are converged to about 5%, except beside narrow peaks and in dips. Those at the Fermi level are averaged over about 0.1 eV, so beside a steep edge they take in its tail.", "The rest of the states lies in shells that aren't named, such as most elements' outer s, or in no orbital, as between the atoms. Most metals' empty p shells aren't projected on, so their neighbours' counts and shares take in part of that weight.", "The d shell of La is wide enough to take in part of the neighbours' states, so its weight in the filled states and at the Fermi level can be too high.", "The f shell of La is empty in the free atom, so its count is mixed in from other states, and its weight in the filled states and at the Fermi level depends much on the projection.", "These states are calculated without spin–orbit coupling, which would split Ta 5d."], "structure": {"cell": {"a": 5.611, "b": 11.306, "c": 12.598, "beta": 94.22}, "sites": [["La", "8f", 0.2161, 0.1986, 0.3588], ["La", "8f", 0.2291, 0.1135, 0.923], ["Ta", "8f", 0.205, 0.4969, 0.828], ["N", "4e", 0, 0.0041, 0.25], ["N", "4e", 0, 0.3621, 0.25], ["N", "8f", 0.2029, 0.3317, 0.8836], ["N", "8f", 0.2354, 0.0983, 0.5447]], "relaxed_in": "r²SCAN", "starting_structure": "a calculated one from the Alexandria database"}, "values": {"filled_shells": {"La 5d": {"electrons_per_atom": 1.6, "centre_eV": -3.25, "lower_mark_eV": -5.2, "upper_mark_eV": -0.5}, "La 4f": {"electrons_per_atom": 0.2, "centre_eV": -2.75, "lower_mark_eV": -4.7, "upper_mark_eV": -0.4}, "Ta 5d": {"electrons_per_atom": 3.0, "centre_eV": -4.02, "lower_mark_eV": -5.6, "upper_mark_eV": -0.7}, "N 2p": {"electrons_per_atom": 4.0, "centre_eV": -3.92, "lower_mark_eV": -5.5, "upper_mark_eV": -2.6}}, "states_at_the_fermi_level_per_eV_per_atom": 0.15, "mean_states_per_eV_per_atom_in_ranges_from_the_fermi_level": {"−1.5 to 0 eV": 0.22, "−0.3 to 0 eV": 0.16, "0 to 0.3 eV": 0.19, "0 to 1.5 eV": 0.43}, "shares_at_the_fermi_level_percent": {"La 5d": 49, "Ta 5d": 22, "N 2p": 13, "La 4f": 10, "the rest": 6}, "states_at_the_fermi_level_per_eV_per_atom_of_its_element": {"La 5d": 0.23, "La 4f": 0.046, "Ta 5d": 0.2, "N 2p": 0.041}}, "ground_state": {"method": "r²SCAN", "program": "our DFT code", "energy_above_hull_meV_per_atom": 9, "magnetic_order": "none"}, "notes_on_the_results": {"notes": ["Within 1.5 eV of the Fermi level the density of states, per eV and atom and averaged over about 0.1 eV, is highest (0.75) at +1.40 eV. Unaveraged, it is under 0.002, as in a gap or a very light band, from about −2.23 to −1.33 eV."]}, "run_times": {"this_property": ["Our DFT code, r²SCAN single point with density of states (24 atoms, 147 k-points, 1,014-point k-mesh for the density of states): 2.4 min on 16 vCPUs (AMD EPYC)."]}}